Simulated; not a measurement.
{"formula": "Ti2Cu3Al", "space_group": "P6_3/mmc", "property": "relaxed structure and formation energy", "method": {"name": "r²SCAN", "program": "dft", "known_error": "On alloys and other crystals with few anions or none in our tests, it missed measured formation enthalpies by 0.05 eV per atom and volumes by 1.5% on average. Its competing phases and elements may have used any of our builds. Put on one zero, their energies agreed within 0.13 meV per atom in nine of ten, but about one magnetic run in fifty ended in another state."}, "notes": ["A learned potential took the relaxation's first steps, and DFT finished it. No distortion of lower symmetry was looked for, except any that an order of spins or orbitals brings, so the crystal may be unstable against one.", "The hull is built from a list of measured and predicted phases of these elements, in the same method. Most of those were relaxed by a learned potential and then loosely by DFT, which in a few left the potential's cell as it was.", "In our tests the cohesive energies of 22 transition metals missed by 0.4 eV per atom on average, and a compound carries its elements' errors in proportion.", "The states at the Fermi level are averaged over about 0.1 eV.", "The formation energy is relative to ω-Ti (lower in r²SCAN than its usual form), fcc Cu and fcc Al.", "Our list of phases has no other structure of this formula, so none was compared.", "r²SCAN can give a metal moments that are too large, or that the real one lacks, and can choose the wrong order."], "values": {"formation_energy_eV_per_atom": -0.276, "energy_above_hull_meV_per_atom": 0, "cohesive_energy_eV_per_atom": 4.38, "band_gap_eV": 0.0, "states_at_fermi_level_per_eV_per_atom": 0.56, "unenhanced_sommerfeld_coefficient_mJ_per_K2_per_mol_of_atoms": 1.33, "density_g_per_cm3": 6.24, "volume_Å3_per_atom": 13.91, "magnetic_order": "ferromagnetic", "kind_of_order_is_decided_in_this_method": true, "net_moment_μB_per_formula_unit": 3.09, "dimensions_of_bonding": 3, "is_polar": false, "nearest_neighbours_Å": {"Cu–Cu": 2.41, "Cu–Al": 2.46, "Ti–Cu": 2.83}, "neighbours": {"Ti": "9 Cu (3 at 2.83 and 6 at 2.88 Å), 3 Al at 2.90 Å and 4 Ti (1 at 2.94 and 3 at 3.03 Å)", "Cu": "4 Cu (2 at 2.41 and 2 at 2.54 Å), 2 Al at 2.46 Å and 6 Ti (2 at 2.83 and 4 at 2.88 Å) [icosahedron]", "Al": "6 Cu at 2.46 Å and 6 Ti at 2.90 Å [icosahedron]"}, "shortest_distances_of_other_pairs_Å": {"Al–Al": 3.94}, "lowest_mixture_of_other_formulas": [{"formula": "Cu2TiAl", "space_group": "Fm-3m", "share_of_atoms": 0.667, "formation_energy_eV_per_atom": -0.337, "structure_is_from": "the Materials Project"}, {"formula": "TiCu", "space_group": "P4/nmm", "share_of_atoms": 0.333, "formation_energy_eV_per_atom": -0.143, "structure_is_from": "the Materials Project"}], "energy_above_that_mixture_meV_per_atom": -3}, "structure": {"cell": {"a": 4.945, "c": 7.881}, "sites": [["Ti", "4f", "1/3", "2/3", 0.0634], ["Cu", "6h", 0.8289, 0.6578, 0.25], ["Al", "2a", 0, 0, 0]], "relaxed_in": "r²SCAN", "before_relaxation": {"source": "a calculated one from the Alexandria database", "space_group": "P6_3/mmc", "cell": {"a": 4.993, "c": 7.898}, "sites": [["Ti", "4f", "1/3", "2/3", 0.0635], ["Cu", "6h", 0.8287, 0.6574, 0.25], ["Al", "2a", 0, 0, 0]]}}, "notes_on_the_results": {"notes": ["The relaxed crystal is itself among the listed phases, one from Alexandria."]}, "run_times": {"relaxation_and_ground_state": ["The learned potential PET-MAD, first guess at the structure, which DFT may not use (12 atoms): 16 s on 4 vCPUs (AMD EPYC).", "r²SCAN single point, 6 runs (12 atoms): from 8 s (75 k-points, spin-polarised) to 37 s (320 k-points, spin-polarised, light settings) on 4 vCPUs (AMD EPYC), summing to 1.9 min.", "r²SCAN single point, 8 runs (spin-polarised): from 12 s (12 atoms, 700 k-points) to 62 s (48 atoms, 80 k-points, light settings) on 16 vCPUs (AMD EPYC), summing to 4.6 min.", "r²SCAN relaxation, 4 runs (spin-polarised): from 14 s (12 atoms, 320 k-points, 6 steps) to 37 s (24 atoms, 128 k-points, 5 steps) on 16 vCPUs (AMD EPYC), summing to 91 s.", "r²SCAN single point (12 atoms, 320 k-points, spin-polarised, light settings): 1.9 min on 4 vCPUs (AMD EPYC).", "r²SCAN single point with band energies (12 atoms, 700 k-points, bands at 129 k-points, spin-polarised): 18 s on 16 vCPUs (AMD EPYC).", "Together these used 2.0 vCPU-hours."]}}